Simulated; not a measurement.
{"formula": "SiC2N6H12F6", "space_group": "C2/m", "property": "electric field gradients and quadrupole couplings", "method": {"name": "r²SCAN+rVV10", "program": "dft", "known_error": "In our tests on 74 crystals, 83 quadrupole couplings of various elements lay typically 10% from the measured ones, and within 25% four times in five, though small ones can be far off."}, "notes": ["The gradients are for atoms at rest. Vzz is the tensor's principal value of largest size. A coupling is the size of eQVzz/h, for the isotope's tabulated quadrupole moment Q (Stone, IAEA, INDC(NDS)-0833, 2021). A site's number counts its element's sites in the structure's order.", "Our tests had no ²H, and no ¹⁴N in a molecule. Where water or a CH₃, NH₃ or NH₄ group turns, a measured coupling is an average, and can be far smaller.", "The remaining notes are on the crystal's structure and ground state.", "In a crystal of molecules, the gap in r²SCAN+rVV10 was typically 35 to 45% narrower than by G₀W₀ in our tests."], "caution": "Some of these results are doubtful; see the notes after them.", "structure": {"cell": {"a": 12.541, "b": 7.257, "c": 5.814, "beta": 114.97}, "sites": [["Si", "2a", 0, 0, 0], ["C", "4i", 0.2771, 0, 0.7273], ["N", "4i", 0.3817, 0, 0.7185], ["N", "8j", 0.2243, 0.1587, 0.7276], ["H", "8j", 0.0735, 0.3799, 0.2566], ["H", "8j", 0.1466, 0.159, 0.7421], ["H", "8j", 0.232, 0.2208, 0.2527], ["F", "4i", 0.1481, 0, 0.1678], ["F", "8j", 0.0131, 0.1656, 0.8073]], "relaxed_in": "r²SCAN+rVV10", "starting_structure": "a measured one from the Crystallography Open Database"}, "values": {"sites": {"Si": {"Vzz_1e21_V_per_m2": 0.114, "asymmetry": 0.91}, "C": {"Vzz_1e21_V_per_m2": 2.77, "asymmetry": 0.02}, "N1": {"Vzz_1e21_V_per_m2": -8.15, "asymmetry": 0.38, "Vzz_axis": "at 84° to the line to its nearest atom, an H", "isotope": "14N", "quadrupole_coupling_size_MHz": 4.03, "highest_NQR_line_MHz": 3.4}, "N2": {"Vzz_1e21_V_per_m2": -8.29, "asymmetry": 0.35, "Vzz_axis": "at 86° to the line to its nearest atom, an H", "isotope": "14N", "quadrupole_coupling_size_MHz": 4.1, "highest_NQR_line_MHz": 3.44}, "H1": {"Vzz_1e21_V_per_m2": 3.29, "asymmetry": 0.2, "isotope": "2H", "quadrupole_coupling_size_MHz": 0.228, "highest_NQR_line_MHz": 0.182}, "H2": {"Vzz_1e21_V_per_m2": 3.34, "asymmetry": 0.21, "isotope": "2H", "quadrupole_coupling_size_MHz": 0.231, "highest_NQR_line_MHz": 0.185}, "H3": {"Vzz_1e21_V_per_m2": 3.34, "asymmetry": 0.2, "isotope": "2H", "quadrupole_coupling_size_MHz": 0.231, "highest_NQR_line_MHz": 0.184}, "F1": {"Vzz_1e21_V_per_m2": 11.5, "asymmetry": 0.25}, "F2": {"Vzz_1e21_V_per_m2": 11.4, "asymmetry": 0.24}}}, "ground_state": {"method": "r²SCAN+rVV10", "program": "dft", "energy_above_hull_meV_per_atom": 0, "magnetic_order": "none"}, "notes_on_the_results": {"notes": ["By Löwdin's projections, N1's p orbital along the axis of Vzz holds 1.69 electrons, and the two across it 1.29 each on average; N2's p orbital along the axis of Vzz holds 1.68 electrons, and the two across it 1.29 each on average. These counts move charge from anions to cations, so they compare only between sites with like neighbours, and to about 0.03 electron. In our tests such counts followed large changes of a gradient, but not always those of about 10%.", "Where the asymmetry is near 1, Vzz's sign and axis say little.", "The remaining notes are on the crystal's structure and ground state.", "Its volume ends 6% smaller than in the measured structure from which it began. The calculation leaves out thermal and zero-point expansion."]}, "run_times": {"this_property": ["r²SCAN+rVV10 single point with electric field gradients (27 atoms, 150 k-points): 6 s on 16 vCPUs (AMD EPYC).", "r²SCAN+rVV10 single point (27 atoms, 150 k-points): 11 s on 16 vCPUs (AMD EPYC).", "Together these used 4.5 vCPU-minutes."]}}